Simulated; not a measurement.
{"formula": "YNi4Au", "space_group": "F-43m", "property": "relaxed structure and formation energy", "method": {"name": "r²SCAN", "program": "dft", "known_error": "On magnetic metals in our tests, it missed measured formation enthalpies by 0.08 eV per atom and volumes by 2% on average. Its competing phases and elements may have used any of our builds. Put on one zero, their energies agreed within 0.13 meV per atom in nine of ten, but about one magnetic run in fifty ended in another state."}, "notes": ["A learned potential took the relaxation's first steps, and DFT finished it. No distortion of lower symmetry was looked for, except any that an order of spins or orbitals brings, so the crystal may be unstable against one.", "The values with spin–orbit coupling rest on a further run, with no atom moved and the spins started along c. All the others leave it out.", "The hull is built from a list of measured and predicted phases of these elements, in the same method. Most of those were relaxed by a learned potential and then loosely by DFT, which in a few left the potential's cell as it was.", "In our tests the cohesive energies of 22 transition metals missed by 0.4 eV per atom on average, and a compound carries its elements' errors in proportion.", "The states at the Fermi level are averaged over about 0.1 eV.", "The formation energy is relative to hcp Y (ferromagnetic in r²SCAN, unlike the real metal; the moments lower that metal by about 40 meV per Y atom), ferromagnetic fcc Ni and fcc Au.", "Our list of phases has no other structure of this formula, so none was compared."], "caution": "Some of these results are doubtful; see the notes after them.", "values": {"formation_energy_eV_per_atom": -0.344, "energy_above_hull_meV_per_atom": 32, "cohesive_energy_eV_per_atom": 4.7, "band_gap_eV": 0.0, "states_at_fermi_level_per_eV_per_atom": 0.83, "unenhanced_sommerfeld_coefficient_mJ_per_K2_per_mol_of_atoms": 1.96, "density_g_per_cm3": 10.42, "volume_Å3_per_atom": 13.83, "magnetic_order": "ferromagnetic", "kind_of_order_is_decided_in_this_method": true, "net_moment_μB_per_formula_unit": 1.38, "formation_energy_with_spin_orbit_eV_per_atom": -0.349, "band_gap_with_spin_orbit_eV": 0.0, "states_at_fermi_level_with_spin_orbit_per_eV_per_atom": 0.84, "dimensions_of_bonding": 3, "is_polar": false, "nearest_neighbours_Å": {"Ni–Ni": 2.43, "Ni–Au": 2.87, "Y–Ni": 2.87}, "neighbours": {"Y": "12 Ni at 2.87 Å and 4 Au at 3.00 Å", "Ni": "6 Ni (3 at 2.43 and 3 at 2.47 Å), 3 Au at 2.87 Å and 3 Y at 2.87 Å [icosahedron]", "Au": "12 Ni at 2.87 Å and 4 Y at 3.00 Å"}, "lowest_mixture_of_other_formulas": [{"formula": "YNi5", "space_group": "P6/mmm", "share_of_atoms": 0.5, "formation_energy_eV_per_atom": -0.292, "structure_is_from": "the Materials Project"}, {"formula": "YAu2", "space_group": "I4/mmm", "share_of_atoms": 0.25, "formation_energy_eV_per_atom": -0.919, "structure_is_from": "the Materials Project"}, {"formula": "Ni", "share_of_atoms": 0.25}], "energy_above_that_mixture_meV_per_atom": 32}, "structure": {"cell": {"a": 6.924}, "sites": [["Y", "4a", 0, 0, 0], ["Ni", "16e", 0.624, 0.624, 0.624], ["Au", "4c", 0.25, 0.25, 0.25]], "relaxed_in": "r²SCAN", "before_relaxation": {"source": "a calculated one, made by putting other elements into a structure from the Materials Project or the Crystallography Open Database and relaxing it with the learned potential PET-OMat", "space_group": "F-43m", "cell": {"a": 6.968}, "sites": [["Y", "4a", 0, 0, 0], ["Ni", "16e", 0.6243, 0.6243, 0.6243], ["Au", "4c", 0.25, 0.25, 0.25]]}}, "notes_on_the_results": {"notes": ["The relaxed crystal is itself among the listed phases, one built by analogy with a form of TbNi₄Au.", "DFT often gives a metal weak moments that the real one lacks, so this one's may not be real."]}, "run_times": {"relaxation_and_ground_state": ["The learned potential PET-OMat, first guess at the structure, which DFT may not use (6 atoms): 9 s on 4 vCPUs (AMD EPYC).", "r²SCAN single point, 12 runs: from 6 s (6 atoms, 8×8×8 k-mesh, light settings) to 60 s (12 atoms, 256 k-points, spin-polarised, light settings) on 4 vCPUs, summing to 5.6 min.", "r²SCAN relaxation, 2 runs (6 atoms, 4 steps): 18 s (432 k-points, spin-polarised) and 18 s (10×10×10 k-mesh) on 4 vCPUs (Intel Xeon).", "r²SCAN single point with band energies (6 atoms, 10×10×10 k-mesh, bands at 108 k-points, spin-polarised): 48 s on 4 vCPUs (Intel Xeon).", "r²SCAN single point with density of states (6 atoms, 6×6×6 k-mesh, 12×12×12 k-mesh for the density of states, spin-polarised): 19 s on 4 vCPUs (Intel Xeon).", "r²SCAN+SOC single point with density of states (6 atoms, 6×6×6 k-mesh, 12×12×12 k-mesh for the density of states): 26 s on 16 vCPUs (AMD EPYC).", "Together these used 37 vCPU-minutes."]}}